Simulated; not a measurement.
{"formula": "Na2AgNbS4", "space_group": "I-42m", "property": "effective masses", "method": {"name": "r²SCAN without spin–orbit coupling or phonons, as the bare bands' conductivity masses, averaged over each edge's carriers at 300 K", "program": "The DFT code and BoltzTraP2 26.3.1", "known_error": "In our tests against HSE06 with spin–orbit coupling, r²SCAN's mean masses were 8% off for the electrons of 12 semiconductors and 13% off for the holes of nine, which were mostly too light."}, "notes": ["A carrier's mass is the harmonic mean over directions.", "The distance to the next band is the least at one k-point, among the states within 0.1 eV of the edge.", "Spin–orbit coupling splits a degenerate valence top, and can make the holes' density-of-states mass lighter.", "Coordinates of k are in the reciprocal axes of the conventional cell.", "The remaining notes are on the crystal's structure and ground state.", "r²SCAN puts Cu's and Ag's filled d levels too high, so such a compound's gap is typically 0.6 to 1.1 eV too narrow, and can close."], "structure": {"cell": {"a": 7.325, "c": 6.417}, "sites": [["Na", "4c", 0, 0.5, 0], ["Ag", "2a", 0, 0, 0], ["Nb", "2b", 0, 0, 0.5], ["S", "8i", 0.1793, 0.1793, 0.2892]], "relaxed_in": "r²SCAN", "starting_structure": "a calculated one from the Alexandria database"}, "values": {"electron_mass_mₑ": 1.8, "electron_masses_by_direction_mₑ": {"in the ab plane": 2.1, "along c": 1.4}, "electron_density_of_states_mass_mₑ": 1.8, "effective_density_of_conduction_states_at_300_K_per_cm3": 6.2e+19, "conduction_bottom_at": "zone-boundary point k = (1, 0, 0)", "distance_to_the_next_conduction_band_eV": 0.14, "hole_mass_mₑ": 0.94, "hole_masses_by_direction_mₑ": {"in the ab plane": 0.71, "along c": 2.8}, "hole_density_of_states_mass_mₑ": 5.6, "effective_density_of_valence_states_at_300_K_per_cm3": 3.3e+20, "valence_top_at": "zone-boundary point k = (1, 0, 0)", "distance_to_the_next_valence_band_eV": 0.0}, "ground_state": {"method": "r²SCAN", "program": "dft", "energy_above_hull_meV_per_atom": 40, "magnetic_order": "none"}, "notes_on_the_results": {"notes": ["Two bands meet at the valence top, to within 5 meV."]}, "run_times": {"this_property": ["r²SCAN single point with band energies, 2 runs (8 atoms, 4×4×4 k-mesh): 9 s (bands at 1 k-point) and 14 s (bands at 40 k-points) on 4 vCPUs (Intel Xeon).", "r²SCAN single point with band energies, 5 runs (8 atoms, 4×4×4 k-mesh): from 10 s (bands at 181 k-points) to 39 s (bands at 320 k-points) on 16 vCPUs (Intel Xeon), summing to 90 s.", "BoltzTraP2, band interpolation and Boltzmann transport (8 atoms, 4 bands, 698 irreducible k-points): 20 s on 4 vCPUs (AMD EPYC).", "Together these used 27 vCPU-minutes."]}}